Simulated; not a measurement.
{"series": "CH3Br*, on the clean faces of conductors", "what_changes": "the face", "about": "These values are gathered from the members' own records, and the series may have further members that aren't given here. A pair of members is compared in the methods that have both. The methods disagree on it if two put it in opposite orders, each by more than any stated margin, and it's otherwise too close to tell if one is within that margin. Signs are counted likewise. A percentage is null where the mean size is within the margin. Agreement between methods doesn't show that they're right.", "quantities": [{"quantity": "the energy of CH3Br(g) → CH3Br*, in eV", "methods_and_checks": ["Plane-wave PAW DFT. rev-vdW-DF2 made the structures and vibrations, from starts that learned potentials proposed, and r²SCAN+rVV10, optB88-vdW and RPBE are single points on those structures. optB88-vdW is close kin to rev-vdW-DF2, so their agreement shows little, and RPBE has no dispersion, so it binds large fragments too weakly. A star marks what is adsorbed. Each fragment is alone in its cell on a clean face, where a film that grows is crowded and rough. Energies are electronic, with no zero-point energy unless they say so. Against 9 binding energies of H, O and small molecules on Ru, Rh and Ir, derived from measurements, the mean absolute error was 0.33 eV (29% of the mean size) in rev-vdW-DF2, 0.49 (43%) in r²SCAN+rVV10, 0.33 (29%) in optB88-vdW and 0.29 (25%) in RPBE. In rev-vdW-DF2, all of them were too strong. RPBE's error is mostly that of NH₃ and two alkanes, which it binds too weakly or not at all. In rev-vdW-DF2, 7 differences between them of over 0.2 eV (0.61 on average) were 25% off, and 100% had the right sign. So rev-vdW-DF2 missed our pass mark (0.2 eV and 25%, with differences under 50% off and 85% right in sign). Trends between faces are barely tested. No measured case had a halogen, a precursor or a large ligand, or was on Mo or a compound."], "members": [{"member": "Al₃Sc(111)", "rev-vdW-DF2": -0.67, "r²SCAN+rVV10": -0.68, "optB88-vdW": -0.7, "RPBE": -0.15}, {"member": "Al₃Ti(110)", "rev-vdW-DF2": -0.37, "r²SCAN+rVV10": -0.38, "optB88-vdW": -0.4, "RPBE": 0.02}, {"member": "C49-TiSi₂(021)", "rev-vdW-DF2": -0.39, "r²SCAN+rVV10": -0.38, "optB88-vdW": -0.41, "RPBE": 0.21}, {"member": "C54-TiSi₂(111)", "rev-vdW-DF2": -0.4, "r²SCAN+rVV10": -0.43, "optB88-vdW": -0.43, "RPBE": 0.19}, {"member": "C54-TiSi₂(131)", "rev-vdW-DF2": -0.99, "r²SCAN+rVV10": -1.06, "optB88-vdW": -1.03, "RPBE": -0.4}, {"member": "D0₂₃-ZrAl₃(110)", "rev-vdW-DF2": -0.43, "r²SCAN+rVV10": -0.44, "optB88-vdW": -0.46, "RPBE": -0.02}, {"member": "HfSi(210)", "rev-vdW-DF2": -0.87, "r²SCAN+rVV10": -0.93, "optB88-vdW": -0.9, "RPBE": -0.31}, {"member": "Mo(110)", "rev-vdW-DF2": -0.93, "r²SCAN+rVV10": -1.03, "optB88-vdW": -0.93, "RPBE": -0.24}, {"member": "Mo(111)", "rev-vdW-DF2": -0.74, "r²SCAN+rVV10": -0.88, "optB88-vdW": -0.74, "RPBE": -0.06}, {"member": "Mo(321)", "rev-vdW-DF2": -1.03, "r²SCAN+rVV10": -1.17, "optB88-vdW": -1.05, "RPBE": -0.41}, {"member": "Mo₃Si(110)", "rev-vdW-DF2": -0.6, "r²SCAN+rVV10": -0.64, "optB88-vdW": -0.62, "RPBE": -0.01}, {"member": "Mo₅Si₃(110)", "rev-vdW-DF2": -0.61, "r²SCAN+rVV10": -0.69, "optB88-vdW": -0.62, "RPBE": 0.13}, {"member": "NbSi₂(10-12)", "rev-vdW-DF2": -0.51, "r²SCAN+rVV10": -0.55, "optB88-vdW": -0.53, "RPBE": 0.06}, {"member": "ScSi(010)", "rev-vdW-DF2": -0.73, "r²SCAN+rVV10": -0.73, "optB88-vdW": -0.78, "RPBE": -0.19}, {"member": "TaSi₂(10-12)", "rev-vdW-DF2": -0.44, "r²SCAN+rVV10": -0.48, "optB88-vdW": -0.46, "RPBE": 0.13}, {"member": "TiN(100)", "rev-vdW-DF2": -0.49, "r²SCAN+rVV10": -0.58, "optB88-vdW": -0.56, "RPBE": 0.11}, {"member": "TiSi(210)", "rev-vdW-DF2": -0.8, "r²SCAN+rVV10": -0.84, "optB88-vdW": -0.84, "RPBE": -0.22}, {"member": "W(110)", "rev-vdW-DF2": -0.86, "r²SCAN+rVV10": -1.0, "optB88-vdW": -0.84, "RPBE": -0.18}, {"member": "ZrSi₂(021)", "rev-vdW-DF2": -0.59, "r²SCAN+rVV10": -0.59, "optB88-vdW": -0.61, "RPBE": 0.0}, {"member": "hexagonal MoSi₂(10-11)", "rev-vdW-DF2": -0.42, "r²SCAN+rVV10": -0.43, "optB88-vdW": -0.46, "RPBE": 0.09}, {"member": "tetragonal MoSi₂(110)", "rev-vdW-DF2": -0.84, "r²SCAN+rVV10": -0.88, "optB88-vdW": -0.86, "RPBE": -0.2}, {"member": "tetragonal MoSi₂(112)", "rev-vdW-DF2": -0.43, "r²SCAN+rVV10": -0.48, "optB88-vdW": -0.47, "RPBE": 0.03}, {"member": "tetragonal WSi₂(112)", "rev-vdW-DF2": -0.43, "r²SCAN+rVV10": -0.49, "optB88-vdW": -0.46, "RPBE": 0.04}, {"member": "β-Mo₂N(001)", "rev-vdW-DF2": -0.86, "r²SCAN+rVV10": -0.94, "optB88-vdW": -0.9, "RPBE": -0.22}, {"member": "γ-TiAl(110)", "rev-vdW-DF2": -0.37, "r²SCAN+rVV10": -0.39, "optB88-vdW": -0.41, "RPBE": 0.01}, {"member": "ε-TaN(10-11)", "rev-vdW-DF2": -1.27, "r²SCAN+rVV10": -1.4, "optB88-vdW": -1.33, "RPBE": -0.58}], "agreement": {"margin": 0.05, "all methods but RPBE": {"on_each_member's_sign": {"agree": 26, "disagree": 0}, "on_each_pair's_order": {"agree": 265, "disagree": 2, "too_close_to_tell": 58}}, "all methods": {"on_each_member's_sign": {"agree": 12, "disagree": 7, "too_close_to_tell": 7}, "on_each_pair's_order": {"agree": 217, "disagree": 21, "too_close_to_tell": 87}}, "r²SCAN+rVV10 against rev-vdW-DF2": {"on_each_member's_sign": {"agree": 26, "disagree": 0}, "on_each_pair's_order": {"agree": 271, "disagree": 0, "too_close_to_tell": 54}, "mean_difference": -0.0546, "mean_absolute_difference_as_percent_of_the_mean_size": 8.4, "mean_absolute_difference_in_changes_between_members_as_percent_of_their_mean_size": 18.8}, "optB88-vdW against rev-vdW-DF2": {"on_each_member's_sign": {"agree": 26, "disagree": 0}, "on_each_pair's_order": {"agree": 275, "disagree": 0, "too_close_to_tell": 50}, "mean_difference": -0.0281, "mean_absolute_difference_as_percent_of_the_mean_size": 4.5, "mean_absolute_difference_in_changes_between_members_as_percent_of_their_mean_size": 7.3}, "RPBE against rev-vdW-DF2": {"on_each_member's_sign": {"agree": 12, "disagree": 7, "too_close_to_tell": 7}, "on_each_pair's_order": {"agree": 227, "disagree": 16, "too_close_to_tell": 82}, "mean_difference": 0.573, "mean_absolute_difference_as_percent_of_the_mean_size": 87.3, "mean_absolute_difference_in_changes_between_members_as_percent_of_their_mean_size": 38.1}}}]}